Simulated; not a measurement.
{"material": "amorphous Hf₃₇Ta₃₁Al₂₅Zr₇ oxide", "nominal_atomic_percent": {"Al": 8.25, "Hf": 12.21, "O": 67.0, "Ta": 10.23, "Zr": 2.31}, "how_its_cells_were_made": "The learned potential PET-MAD-S 1.6 cooled 6 melts of about 98 atoms (starting temperature 4300 to 4500 K) at 95 to 98 K/ps, with its pressure corrected to DFT's, to 45% of their starting temperature, and then to 300 K in a few ps. VASP, in r²SCAN+rVV10 without spin, then relaxed each glass's atoms and volume at 0 K. Springs kept the hot anions from pairing. So fast a quench leaves more disorder than a real glass has, and the composition may really crystallise or unmix.", "cell": "Number 4 of 6. One cell's values scatter about the glass's.", "atoms_in_the_cell": {"Al": 8, "Hf": 12, "O": 65, "Ta": 10, "Zr": 2}, "structure": {"method": "A learned potential's quench, last relaxed in r²SCAN+rVV10 by our DFT code.", "cubic_cell_side_angstrom": 10.921, "positions_angstrom": {"Al": [[4.86, 0.56, 10.74], [6.18, 10.45, 3.88], [5.14, 8.05, 4.41], [5.3, 3.41, 10.72], [7.84, 7.69, 7.91], [6.15, 4.94, 8.28], [2.48, 0.82, 1.73], [1.02, 9.52, 2.66]], "Hf": [[0.05, 7.77, 8.84], [1.17, 4.7, 6.75], [8.64, 4.96, 6.19], [4.88, 9.53, 7.2], [10.39, 1.73, 0.94], [1.12, 10.21, 6.96], [7.9, 9.82, 10.0], [7.87, 6.01, 10.67], [5.82, 8.43, 0.95], [10.05, 7.68, 5.11], [9.28, 3.81, 2.88], [4.97, 5.45, 5.53]], "O": [[10.52, 0.63, 7.64], [1.52, 1.85, 0.6], [6.6, 8.9, 7.93], [8.57, 7.94, 3.58], [9.22, 3.31, 0.95], [3.57, 3.48, 10.39], [10.64, 9.35, 4.1], [7.74, 0.39, 8.65], [2.81, 9.17, 6.72], [0.7, 6.48, 5.19], [1.08, 4.84, 10.88], [1.67, 0.18, 3.2], [6.62, 6.58, 1.49], [7.35, 4.46, 3.22], [9.82, 6.54, 10.15], [1.35, 6.49, 7.97], [1.93, 10.01, 1.08], [8.97, 3.28, 5.1], [6.67, 4.89, 6.46], [6.33, 4.71, 10.12], [10.69, 8.33, 1.82], [5.54, 3.29, 7.96], [3.94, 8.24, 0.56], [7.63, 6.03, 8.54], [0.01, 2.58, 2.83], [6.4, 6.73, 4.49], [2.06, 8.3, 3.49], [4.68, 7.55, 6.1], [5.84, 1.84, 10.05], [10.76, 2.47, 9.83], [10.22, 4.84, 7.27], [5.99, 10.13, 10.75], [5.36, 3.45, 1.54], [10.86, 8.62, 6.78], [8.01, 9.4, 1.18], [4.2, 0.97, 1.4], [3.42, 10.84, 9.95], [8.62, 7.15, 6.42], [7.13, 7.81, 10.34], [1.32, 5.77, 2.51], [2.79, 2.29, 3.11], [1.25, 7.68, 10.54], [8.33, 1.99, 2.98], [5.69, 1.16, 3.66], [4.75, 3.82, 4.39], [9.27, 5.69, 4.35], [7.96, 10.51, 3.93], [7.16, 1.37, 6.09], [1.2, 9.52, 8.92], [10.32, 0.98, 4.91], [5.68, 9.02, 2.9], [2.88, 5.61, 5.79], [9.32, 0.43, 10.5], [9.13, 5.82, 1.66], [9.1, 8.66, 8.81], [1.78, 3.57, 8.24], [1.15, 3.44, 5.2], [4.11, 6.65, 3.79], [5.03, 0.5, 7.65], [3.88, 8.39, 8.88], [8.27, 2.81, 8.12], [5.45, 9.68, 5.24], [1.86, 0.81, 5.85], [10.3, 10.91, 2.01], [4.61, 5.68, 7.78]], "Ta": [[1.76, 3.34, 10.12], [9.46, 1.51, 8.82], [8.53, 1.45, 4.74], [1.17, 1.74, 4.38], [9.19, 9.55, 2.63], [7.62, 6.26, 3.11], [4.67, 2.56, 3.0], [2.66, 9.18, 10.39], [2.19, 6.55, 3.94], [6.44, 1.71, 7.88]], "Zr": [[3.23, 7.09, 7.52], [0.15, 6.49, 0.92]]}}, "density": {"method": "The volume that VASP's r²SCAN+rVV10 gave after the learned potential's quench.", "known_error": "It was 4% from the measured density (root mean square) in 45 oxide glasses and dense films.", "g_per_cm3": 6.87}, "thermal_conductivity": {"method": "Calculated by the harmonic theory of Allen and Feldman, in r²SCAN+rVV10 without spin, by our plane-wave PAW DFT code. That relaxed the cell's atoms again at its volume, to 0.003 eV/Å, and found its force constants by perturbation theory, at 500 eV and Γ. They were interpolated to 4×4×4 wavevectors, with the long-ranged forces of the Born charges. A mode's diffusivity sums its couplings to the others by the heat flux, and we gave that sum's delta function a Gaussian's standard deviation of 1.2 meV, which is four spacings of the lower half of the modes. The modes have Bose–Einstein statistics, and the structure is frozen at every temperature. Anharmonicity, the long free paths of sound waves, any electrons' heat and a film's interfaces are left out.", "known_error": "It usually reads low, and it failed its check on films. For about 55 bulk oxide glasses at room temperature, it gave a median 0.8 of the measured value, and 0.65 to 1.1 for eight in ten. About a quarter of those were measured as diffusivities, which we multiplied by our own heat capacities. For 19 oxide and nitride films the median was 0.8 too, but that range was 0.5 to 1.6, and it predicted the changes between one laboratory's films no better than assuming none. In–Zn and In–Ga–Zn oxides read 0.45 to 0.75, and no oxide of Hf or Zr could be checked. Other temperatures are nearly unchecked, and the cold values can be much lower still, as Si₃N₄'s was at 100 K.", "at_300_k_w_per_m_k": 0.721, "along_x_y_and_z_at_300_k_w_per_m_k": [0.695, 0.696, 0.772], "by_temperature_w_per_m_k": {"100 K": 0.358, "150 K": 0.493, "200 K": 0.592, "250 K": 0.666, "300 K": 0.721, "400 K": 0.793, "500 K": 0.835, "600 K": 0.861}}, "dielectric_response": {"method": "Perturbation theory in r²SCAN+rVV10 by our DFT code, on a shifted 2×2×2 mesh, with the ions' part from the harmonic modes at Γ. One soft mode can dominate that part in a cell.", "known_error": "These weren't themselves checked against measurements. In 356 oxide cells both constants were a median 2% above those of a method in VASP, whose static constant erred by about 25% against measured oxides. That one was 1.6 to 1.8 times too high for five of nine films with much La or Zr, and only 0.4 to 0.6 of the four highest measured constants, those of Nb₂O₅, SrTa₂O₆, LaLuO₃ and a bismuth borate.", "electronic_dielectric_constant": 3.77, "static_dielectric_constant": 14.7, "mean_born_charges_e": {"Al": 3.14, "Hf": 4.89, "O": -2.31, "Ta": 5.59, "Zr": 5.16}}, "run_times": ["r²SCAN+rVV10 relaxation, perturbation theory with a field and Allen–Feldman sums in our DFT code (97 atoms): 702 s on 16 vCPUs (AMD EPYC)."]}